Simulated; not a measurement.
{"formula": "Y2Rh6P", "space_group": "Fm-3m", "property": "plasma frequency and Fermi velocity", "method": {"name": "r²SCAN", "program": "The DFT code and BoltzTraP2 26.3.1", "known_error": "In our tests on 28 metals, its plasma frequencies missed the measured ones by 13% in the median and were mostly too high, most of all in the magnets Fe and FeSn, at 1.7 and 2.6 times the measured."}, "notes": ["BoltzTraP2 interpolated the bands from 328 irreducible k-points. The sums over the Fermi surface are at 300 K, without spin–orbit coupling. The plasma frequency is Drude's, unscreened. All electrons are taken to have one mean free path λ, which isn't calculated. Correlations that make electrons heavier are left out."], "values": {"plasma_frequency_eV": 4.28, "rms_fermi_velocity_1e5_m_per_s": 3.57, "resistivity_times_mean_free_path_1e-16_ohm_m2": 10.4}, "structure": {"cell": {"a": 8.356}, "sites": [["Y", "8c", 0.25, 0.25, 0.25], ["Rh", "24e", 0.2665, 0, 0], ["P", "4a", 0, 0, 0]], "relaxed_in": "r²SCAN", "starting_structure": "a calculated one from the Alexandria database"}, "ground_state": {"method": "r²SCAN", "program": "dft", "energy_above_hull_meV_per_atom": 0, "magnetic_order": "none"}, "notes_on_the_results": {"notes": ["On their own k-mesh, these sums have 0.89 states per eV and atom at the Fermi level."]}, "run_times": {"this_property": ["r²SCAN single point with band energies, 3 runs (9 atoms, 7×7×7 k-mesh): from 9 s (bands at 29 k-points) to 23 s (bands at 145 k-points) on 4 vCPUs (AMD EPYC), summing to 44 s.", "r²SCAN single point with band energies, 4 runs (9 atoms, 7×7×7 k-mesh): from 8 s (bands at 328 k-points) to 16 s (bands at 320 k-points) on 16 vCPUs (AMD EPYC), summing to 48 s.", "BoltzTraP2, band interpolation and Boltzmann transport, 4 runs (9 atoms, 10 bands): from 6 s (29 irreducible k-points) to 12 s (328 irreducible k-points) on 4 vCPUs (AMD EPYC), summing to 33 s.", "Together these used 18 vCPU-minutes."]}}